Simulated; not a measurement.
{"formula": "Ba2SrF6", "space_group": "Immm", "property": "spin–orbit splittings at the band edges", "method": {"name": "r²SCAN with spin–orbit coupling", "program": "dft", "known_error": "In our tests on 11 semiconductors with no atom heavier than tellurium, r²SCAN's split-off energies were typically 5% under the measured ones (in Carrier and Wei, arXiv:cond-mat/0403409), while its gaps are usually too narrow, and its spin splittings have had only one test against measurement (Sakano et al., arXiv:1205.3005)."}, "notes": ["The bands, and so the gap, were made self-consistent with spin–orbit coupling, with no atom moved.", "The crystal has an inversion, which with time reversal keeps every level twofold, so no band's spins are split.", "Coordinates of k are in the reciprocal axes of the conventional cell.", "The remaining notes are on the crystal's structure and ground state.", "The gap of a halide in r²SCAN is typically 25 to 35% too narrow, by our tests."], "values": {"r²SCAN_gap_without_the_coupling_eV": 7.37, "r²SCAN_gap_with_the_coupling_eV": 7.36, "valence_top_at": "near k = (0.56, 0, 0)", "conduction_bottom_at": "Γ", "valence_spin_splitting_meV": 0, "valence_spin_splitting_coefficient_α_eV_Å": 0, "conduction_spin_splitting_meV": 0, "conduction_spin_splitting_coefficient_α_eV_Å": 0}, "structure": {"cell": {"a": 4.285, "b": 6.078, "c": 12.823}, "sites": [["Ba", "4i", 0, 0, 0.3352], ["Sr", "2a", 0, 0, 0], ["F", "4h", 0, 0.2662, 0.5], ["F", "8l", 0, 0.2416, 0.1601]], "relaxed_in": "r²SCAN", "starting_structure": "a calculated one from the Alexandria database"}, "ground_state": {"method": "r²SCAN", "program": "dft", "energy_above_hull_meV_per_atom": 12, "magnetic_order": "none"}, "notes_on_the_results": {"notes": ["Without the coupling, neither edge is a threefold level that lies clear of the other bands, so no split-off energy is given."]}, "run_times": {"this_property": ["r²SCAN+SOC single point with band energies (9 atoms, 72 k-points, with a search for the band edges over many further k-points): 11 s on 16 vCPUs (AMD EPYC)."]}}